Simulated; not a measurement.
{"formula": "K2HgSnI6", "space_group": "R3", "property": "Mössbauer parameters", "of": {"nucleus": "119Sn"}, "method": {"name": "r²SCAN+rVV10", "program": "dft", "known_error": "In our tests its isomer shifts missed 27 measured ones by 0.12 mm/s on average, and its splittings were typically a quarter off, and too large for tin(II)."}, "notes": ["The parameters are for atoms at rest. Velocities are for the γ ray of 23.87 keV. The splitting has the sign of eQVzz, for the excited level's tabulated quadrupole moment Q of −132 mb (Stone, IAEA, INDC(NDS)-0833, 2021).", "The isomer shift is against CaSnO₃ or SnO₂, from the density at the nucleus by a straight line that is fitted to the measured shifts of 27 sites. How well it ranks similar crystals hasn't been tested.", "Spin–orbit coupling is left out, which can move the gradients at and beside Hg, Sn and I. In our tests it moved some heavy elements' by next to nothing, and Bi's in Bi₂Se₃ by over half.", "The remaining notes are on the crystal's structure and ground state.", "The gap of a halide in r²SCAN+rVV10 is typically 25 to 35% too narrow, by our tests."], "caution": "The crystal's structure or ground state is in some doubt; see the notes after the results.", "structure": {"cell": {"a": 8.357, "c": 22.091}, "sites": [["K", "3a", 0, 0, 0], ["K", "3a", 0, 0, 0.4794], ["Hg", "3a", 0, 0, 0.231], ["Sn", "3a", 0, 0, 0.7712], ["I", "9b", 0.016, 0.3864, 0.5494], ["I", "9b", 0.0654, 0.7328, 0.3711]], "relaxed_in": "r²SCAN+rVV10", "starting_structure": "a calculated one from the Alexandria database"}, "values": {"sites": {"Sn": {"isomer_shift_mm_per_s": 3.78, "quadrupole_splitting_mm_per_s": 0.23, "Vzz_1e21_V_per_m2": -2.78, "asymmetry": 0, "Vzz_axis": "along c"}}}, "ground_state": {"method": "r²SCAN+rVV10", "program": "dft", "energy_above_hull_meV_per_atom": 53, "magnetic_order": "none"}, "notes_on_the_results": {"notes": ["By Löwdin's projections, Sn's valence shell holds 1.92 s and 1.74 p electrons, of which the p orbital along the axis of Vzz holds 0.62 electrons, and the two across it 0.56 each on average. These counts move charge from anions to cations, so they compare only between sites with like neighbours, and to about 0.03 electron. In our tests an imbalance of under 0.2 electron followed the gradient poorly. In a few test crystals an s electron was worth about +3.6 mm/s of shift, and a p electron −0.4.", "The remaining notes are on the crystal's structure and ground state.", "The crystal's relaxation moved far from the starting structure."]}, "run_times": {"this_property": ["r²SCAN+rVV10 single point with electric field gradients (10 atoms, 98 k-points): 56 s on 4 vCPUs (Intel Xeon).", "r²SCAN+rVV10 single point (10 atoms, 98 k-points): 63 s on 4 vCPUs (Intel Xeon).", "Together these used 7.9 vCPU-minutes."]}}